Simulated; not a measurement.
{"formula": "MgO", "space_group": "Fm-3m", "property": "point defect", "of": {"defect": "Cu on Mg's site"}, "method": {"name": "HSE06 supercell at one k-point, with the atoms relaxed from where r²SCAN left them after a search in PBEsol, and corrected for its size", "program": "VASP 6.6.1, with our DFT code for the band gap and the permittivities, and pydefect 0.10.1 for the correction", "known_error": "Only two deep acceptors' levels were checked, which were 0.06 and 0.13 eV deeper than measured; those tests had no relaxation in the hybrid."}, "notes": ["Where Cu has a partly filled d or f shell, its levels are less sure, since its starting structures and spins are r²SCAN's, and a hybrid too can misplace such a shell.", "Each charge's spin was chosen in PBEsol, at a k-point that splits degenerate levels, so a higher one may be the true one. Only the nearest neighbours are listed, so longer bonds may be left out.", "The remaining notes are on the crystal's structure and ground state.", "The gap in r²SCAN is typically 20 to 30% too narrow, by our tests."], "caution": "Some of these results are doubtful; see the notes after them.", "structure": {"cell": {"a": 4.204}, "sites": [["Mg", "4a", 0, 0, 0], ["O", "4b", 0.5, 0.5, 0.5]], "relaxed_in": "r²SCAN", "starting_structure": "a measured one from the Crystallography Open Database"}, "values": {"host_band_gap_eV": 6.54, "stable_charges": [1, 0, -1], "transition_levels": [{"charges": "+1/0", "above_valence_band_eV": 1.33, "below_conduction_band_eV": 5.21}, {"charges": "0/-1", "above_valence_band_eV": 3.8, "below_conduction_band_eV": 2.74}], "capture_of_a_carrier": {"charge_before": -1, "captures": "hole", "zero_phonon_line_eV": 3.8, "relaxation_energy_eV": 1.41, "mean_phonon_energy_meV": 70, "huang_rhys_factor": 20.1, "classical_barrier_to_nonradiative_capture_eV": 1.02, "emission_peak_if_radiative_eV": 2.39, "emission_width_at_300_K_eV": 0.79}}, "ground_state": {"method": "r²SCAN", "program": "our DFT code", "energy_above_hull_meV_per_atom": 0, "magnetic_order": "none"}, "notes_on_the_results": {"notes": ["Charges from +3 to −3 were calculated, in a supercell of 78 atoms whose images lie 9.9 Å apart. There, at one mean-value k-point, away from Γ, VASP relaxed 18 defect structures with PBEsol, and then, with r²SCAN, the best at each charge that the defect held. A relaxation stops, often at its first step in the second functional, once it is predicted to gain under 4 meV more in the first or 8 meV in the second, and that gain is counted. One that runs out of steps may have up to 50 meV left. The size correction (after Kumagai and Oba) uses a static permittivity of 9.8.", "VASP then relaxed the perfect cell and five of the defect's structures in HSE06, on the same lattice. The perfect cell's atoms hardly moved. The valence-band top is the perfect cell's highest level, moved by r²SCAN's step from its k-point to the true top, and the gap of 6.5 eV is HSE06's by our DFT code.", "With r²SCAN, VASP also ran the states that are stable or nearly so in a larger supercell, of 160 atoms whose images lie 12.6 Å apart, but at a charge of +2, a carrier that was held in the first cell didn't stay localised there. So they all keep the first cell's energies, of which that state's is less sure than usual.", "As the Fermi level rises through the gap, the defect's charge goes from +1 to 0, then −1. (+1/0) lies 1.33 eV above the valence-band top and 5.21 eV below the conduction-band bottom. (0/−1) lies 3.80 eV above the valence-band top and 2.74 eV below the conduction-band bottom.", "Counting from the valence-band top, the study from r²SCAN's energies, in the same gap, has (+2/+1) at 0.06 eV; (+1/0) at 1.91 eV; (0/−1) at 3.87 eV.", "At a charge of −1, it has 6 O at 2.22 Å, where Mg had 6 O at 2.10 Å. At a charge of 0, with one unpaired electron and 75% of the atoms' spin on one Cu, it has 6 O at 2.04 to 2.21 Å, where Mg had 6 O at 2.10 Å. At a charge of +1, with two unpaired electrons and 51% of the atoms' spin on one Cu, it has 6 O at 2.03 Å, where Mg had 6 O at 2.10 Å.", "The defect's own relaxation in HSE06 gained 0.10 eV at +3, 0.06 eV at +2, 0.01 eV at +1, 0.00 eV at 0 and 0.00 eV at −1.", "At a charge of −1 the defect can capture a hole from the valence-band top, which frees 3.80 eV. The atoms then move, by 1.5 amu^½ Å in mass-weighted distance, and give 1.41 eV to phonons, so the emission peaks at 2.39 eV. Of that relaxation, 0.54 eV is the correction for the cell's size, mostly for the ions' polarisation beyond it. The motion and its forces are only those within the cell. By the forces that set off that motion, the phonons' mean energy is 70 meV, and so the Huang–Rhys factor is 20. That makes the band 0.74 eV wide at half its height in the cold, and 0.79 eV at 300 K. The two states' parabolas cross 1.0 eV up, which is the classical barrier to capture without light. Any error in HSE06's gap passes into these energies. Stiff modes rule the phonons' mean energy, so the Huang–Rhys factor is a lower bound. In our one test, HSE06 put the emission of C in GaN 0.6 eV too low.", "HSE06 often makes so wide a gap too narrow, by a few tenths of an eV or, in the widest, by over 2 eV, so levels may lie further from one edge or both than is given, and one just inside the true gap may be missed.", "The remaining notes are on the crystal's structure and ground state.", "Learned potentials relaxed some other structures of this formula and put them higher, and DFT didn't calculate them, so one may still be lower."]}, "run_times": {"this_property": ["Our DFT code, r²SCAN single point (2 atoms, 8×8×8 k-mesh): 4 s on 4 vCPUs (Intel Xeon).", "Our DFT code, HSE06 single point (2 atoms, 7×7×7 k-mesh): 2 s on 16 vCPUs (Intel Xeon).", "Our DFT code, r²SCAN single point with band energies (2 atoms, 10×10×10 k-mesh, bands at 4 k-points): 6 s on 4 vCPUs (Intel Xeon).", "Our DFT code, r²SCAN DFPT Γ-point phonons, permittivity and Born charges with their ground state (2 atoms, 8×8×8 k-mesh, 8×8×8 k-mesh for the density and further k-points of its own for the field's response): 7 s on 4 vCPUs (Intel Xeon).", "pydefect, finite-size charge corrections, 28 runs: 2 to 4 s each on 4 vCPUs (AMD EPYC), summing to 78 s.", "Its runs, timed or not, include those on the perfect crystal, and the semilocal search for the defect's structures."]}}